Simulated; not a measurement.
{"formula": "Tb2OsB6", "space_group": "Pbam", "property": "relaxed structure and formation energy", "method": {"name": "r²SCAN", "program": "our DFT code", "known_error": "On compounds of trivalent lanthanides with 4f in the core in our tests, it missed measured volumes by 1.5% and five formation enthalpies by 0.1 eV per atom on average. Its competing phases and elements may have used any of our builds. Put on one zero, their energies agreed within 0.13 meV per atom in nine of ten, but about one magnetic run in fifty ended in another state."}, "notes": ["A learned potential took the relaxation's first steps, and DFT finished it. No distortion of lower symmetry was looked for, except any that an order of spins or orbitals brings, so the crystal may be unstable against one.", "The values with spin–orbit coupling rest on a further run, with no atom moved. All the others leave it out. The coupling's change in the states at the Fermi level is from a coarse mesh of k-points, which in our tests left it up to 0.06 per eV per atom off.", "The hull is built from a list of measured and predicted phases of these elements, in the same method. Most of those were relaxed by a learned potential and then loosely by DFT, which in a few left the potential's cell as it was.", "The states at the Fermi level are averaged over about 0.1 eV.", "A label such as Tb1 counts that element's sites, in the structure's order.", "Our list of phases has no other structure of this formula, so none was compared.", "Tb is calculated as trivalent, with its 4f electrons held in the core, so their moment and levels are left out. Its PAW file is pslibrary's, regenerated with an added f projector that was set by agreement with VASP.", "Holding 4f in the core leaves false steps in formation energy from one lanthanide to the next. The energy above the hull mostly cancels these steps. A frozen 4f shell overstates the lanthanides' contraction.", "Its values with spin–orbit coupling are our DFT code's without it, plus the changes that VASP finds in r²SCAN, since our DFT code can't add it with our PAW files that hold 4f electrons in the core."], "values": {"formation_energy_eV_per_atom": -0.711, "energy_above_hull_meV_per_atom": 0, "band_gap_eV": 0.0, "states_at_fermi_level_per_eV_per_atom": 0.07, "unenhanced_sommerfeld_coefficient_mJ_per_K2_per_mol_of_atoms": 0.16, "density_g_per_cm3": 9.79, "volume_Å3_per_atom": 10.8, "magnetic_order_without_4f_moments": "none", "formation_energy_with_spin_orbit_eV_per_atom": -0.707, "band_gap_with_spin_orbit_eV": 0.0, "states_at_fermi_level_with_spin_orbit_per_eV_per_atom": 0.07, "dimensions_of_bonding": 3, "is_polar": false, "nearest_neighbours_Å": {"B–B": 1.72, "Os–B": 2.35, "Tb–B": 2.61}, "neighbours": {"Tb1": "12 B at 2.61 to 2.64 Å, 2 Os at 2.87 and 2.88 Å and 6 Tb (1 at 3.09 and 5 at 3.47 to 3.67 Å)", "Tb2": "14 B at 2.73 to 2.81 Å, 3 Os (2 at 3.08 and 1 at 3.20 Å) and 5 Tb at 3.47 to 3.67 Å", "Os": "10 B at 2.35 to 2.41 Å and 5 Tb at 2.87 to 3.20 Å", "B1, B2 and B5": "3 B at 1.72 to 1.89 Å, 2 Os at 2.35 to 2.39 Å and 4 Tb at 2.62 to 2.81 Å", "B3": "2 B at 1.80 and 1.82 Å (129° apart) and 6 Tb (4 at 2.64 and 2 at 2.74 Å)", "B4": "3 B (1 at 1.72, 1 at 1.79 and 1 at 1.80 Å), 2 Os at 2.41 Å and 4 Tb (2 at 2.61 and 2 at 2.78 Å)", "B6": "3 B (1 at 1.78, 1 at 1.80 and 1 at 1.82 Å), 2 Os at 2.38 Å and 4 Tb (2 at 2.64 and 2 at 2.73 Å)"}, "shortest_distances_of_other_pairs_Å": {"Os–Os": 3.67}, "lowest_mixture_of_other_formulas": [{"formula": "Tb3OsB7", "space_group": "Cmcm", "share_of_atoms": 0.489, "formation_energy_eV_per_atom": -0.684, "structure_is_by_analogy": true}, {"formula": "TbOsB4", "space_group": "Pbam", "share_of_atoms": 0.4, "formation_energy_eV_per_atom": -0.639, "structure_is_from": "the Materials Project"}, {"formula": "TbB4", "space_group": "P4/mbm", "share_of_atoms": 0.111, "formation_energy_eV_per_atom": -0.677, "structure_is_from": "the Materials Project"}], "energy_above_that_mixture_meV_per_atom": -46}, "structure": {"cell": {"a": 9.18, "b": 11.543, "c": 3.67}, "sites": [["Tb", "4g", 0.0558, 0.1264, 0], ["Tb", "4g", 0.1772, 0.4136, 0], ["Os", "4g", 0.1375, 0.6783, 0], ["B", "4h", 0.0155, 0.2869, 0.5], ["B", "4h", 0.0538, 0.5676, 0.5], ["B", "4h", 0.1129, 0.9686, 0.5], ["B", "4h", 0.1326, 0.8137, 0.5], ["B", "4h", 0.21, 0.2324, 0.5], ["B", "4h", 0.2466, 0.58, 0.5]], "relaxed_in": "r²SCAN", "before_relaxation": {"source": "a calculated one from the Materials Project", "space_group": "Pbam", "cell": {"a": 9.185, "b": 11.548, "c": 3.672}, "sites": [["Tb", "4g", 0.0558, 0.1265, 0], ["Tb", "4g", 0.1772, 0.4138, 0], ["Os", "4g", 0.1374, 0.6783, 0], ["B", "4h", 0.0156, 0.2869, 0.5], ["B", "4h", 0.0539, 0.5675, 0.5], ["B", "4h", 0.1126, 0.9687, 0.5], ["B", "4h", 0.1325, 0.8138, 0.5], ["B", "4h", 0.2099, 0.2326, 0.5], ["B", "4h", 0.2467, 0.58, 0.5]]}}, "notes_on_the_results": {"notes": ["The formation energy is relative to hcp Tb (taken without spin, though weak 5d moments would lower that metal by about 20 meV per atom in r²SCAN with 4f frozen), hcp Os and α-rhombohedral B.", "The relaxed crystal is itself among the listed phases, one from the Materials Project, and the Materials Project or the COD lists a sample in its space group.", "No lower state came from starting with parallel spins."]}, "run_times": {"relaxation_and_ground_state": ["The learned potential PET-OMat, first guess at the structure, which DFT may not use (36 atoms): 11 s on 4 vCPUs (AMD EPYC).", "Our DFT code, r²SCAN single point, 5 runs (36 atoms): from 10 s (84 k-points, light settings) to 17 s (240 k-points) on 16 vCPUs (AMD EPYC), summing to 70 s.", "Our DFT code, r²SCAN relaxation (36 atoms, 108 k-points, 6 steps): 22 s on 16 vCPUs (AMD EPYC).", "Our DFT code, r²SCAN single point with band energies (36 atoms, 144 k-points, bands at 132 k-points): 26 s on 16 vCPUs (AMD EPYC)."]}}